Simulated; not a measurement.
{"formula": "PtSe0.743S1.257", "space_group": "P-3m1", "property": "random alloy", "of": {"alloy": "Pt(Se1-xSx)2", "x": 0.629}, "method": {"name": "r²SCAN+rVV10 on a special quasirandom cell of 105 atoms, at 0 K and without the entropy of mixing; the gap is HSE06's without spin–orbit coupling, self-consistent on one k-point, plus what a dense mesh adds in the end members, and with degenerate band edges averaged", "program": "The DFT code, and icet 4.0 for the arrangement", "known_error": "In our tests on nine compounds of Pd, Pt or Ir without moments, none an oxide, fluoride or chloride, HSE06 missed the measured gap by 0.3 eV on average, either way."}, "notes": ["A point with no name holds a band edge of an end member, and in the alloy may lie on a valley's slope.", "The distances are means over each shared site's 3 nearest atoms.", "Coordinates of k are in the reciprocal axes of the conventional cell."], "values": {"band_gap_eV": 0.82, "band_gap_with_spin_orbit_eV": 0.86, "gap_type": "indirect", "valence_top_at": "Γ", "conduction_bottom_at": "near k = (0, 0.29, 0.3)", "least_direct_gap_eV": 1.41, "gaps_to_the_conduction_edge_at_other_points_eV": {"near k = (0.28, 0.33, 0.05)": 1.0, "near k = (0.11, 0.17, 0.45)": 1.07}, "bowing_at_this_x_eV": null, "end_members_gaps_in_this_structure_eV": {"PtS2": 1.22}, "mixing_energy_meV_per_atom": 7.2, "interaction_parameter_eV_per_shared_site": 0.046, "formation_energy_eV_per_atom": -0.436, "density_g_per_cm3": 8.24, "volume_Å3_per_atom": 19.76, "volume_above_vegards_law_percent": 0.9, "mean_nearest_neighbour_distances_Å": {"Pt–Se": 2.5, "Pt–S": 2.4}}, "structure": {"cell": {"a": 3.612, "c": 5.246}, "sites": [["Pt", "1a", 0, 0, 0], [{"Se": 0.371, "S": 0.629}, "2d", "1/3", "2/3", 0.2396]], "relaxed_in": "r²SCAN+rVV10", "starting_structure": "one between the relaxed PtSe2 and PtS2, both begun in the structure of PtSe2, which is a measured one from the Crystallography Open Database"}, "ground_state": {"method": "r²SCAN+rVV10", "program": "dft", "energy_above_hull_meV_per_atom": 7}, "notes_on_the_results": {"notes": ["The gap with spin–orbit coupling is HSE06's, plus the 0.04 eV that the coupling adds to r²SCAN+rVV10's gap in this cell.", "The bowing has no value, since PtSe2 has no gap in this structure.", "The structure is the supercell's average, in PtSe2's symmetry, and the atoms lie up to 0.18 Å from its sites. A learned potential took the relaxation's first steps, and DFT finished it.", "The formation energy is relative to fcc Pt, orthorhombic S₈ and trigonal Se."]}, "run_times": {"this_property": ["r²SCAN+rVV10 single point, 4 runs (3 atoms): from 4 s (700 k-points, light settings) to 6 s (700 k-points, spin-polarised, light settings) on 4 vCPUs, summing to 21 s.", "r²SCAN+rVV10 relaxation, 3 runs (3 atoms): from 8 s (288 k-points, 8 steps) to 38 s (3,888 k-points, 6 steps) on 4 vCPUs (Intel Xeon), summing to 65 s.", "r²SCAN+rVV10 single point with band energies, 3 runs (3 atoms, 864 k-points): from 6 s (bands at 14 k-points) to 18 s (bands at 1,251 k-points) on 4 vCPUs, summing to 34 s.", "r²SCAN+rVV10 single point with density of states (3 atoms, 2,673 k-points): 13 s on 4 vCPUs (Intel Xeon 6975P-C).", "r²SCAN+rVV10+SOC single point with density of states (3 atoms, 2,673 k-points): 25 s on 4 vCPUs (Intel Xeon 6975P-C).", "r²SCAN+rVV10+SOC single point with band energies (3 atoms, 2,673 k-points, bands at 11 k-points): 55 s on 4 vCPUs (Intel Xeon Platinum 8259CL).", "The learned potential PET-MAD, first guess at the structure, which DFT may not use (3 atoms): 12 s on 4 vCPUs (AMD EPYC).", "r²SCAN+rVV10 single point, 6 runs (3 atoms): from 6 s (864 k-points) to 13 s (280 k-points) on 4 vCPUs (Intel Xeon), summing to 57 s.", "r²SCAN+rVV10 relaxation, 5 runs (3 atoms): from 8 s (240 k-points, 7 steps) to 16 s (384 k-points, 6 steps) on 4 vCPUs (Intel Xeon), summing to 57 s.", "r²SCAN+rVV10 relaxation (105 atoms, 2×2×2 k-mesh, 5 steps): 82 s on 16 vCPUs (AMD EPYC).", "r²SCAN+rVV10 single point with band energies, 4 runs (3 atoms): from 5 s (450 k-points, bands at 31 k-points) to 8 s (450 k-points, bands at 232 k-points) on 4 vCPUs (Intel Xeon), summing to 26 s.", "r²SCAN+rVV10 single point with band energies (105 atoms, 1 k-point, bands at 19 k-points): 5.8 min on 16 vCPUs (Intel Xeon).", "The learned potential PET-MAD, relaxations of the shaken end members, with the choice of their supercell (105 atoms): 74 s on 4 vCPUs (AMD EPYC).", "HSE06 single point with band energies, 3 runs (3 atoms, bands at 5 k-points): from 8 s (288 k-points) to 26 s (245 k-points) on 16 vCPUs, summing to 48 s.", "icet and the learned potential PET-MAD, search for a special quasirandom structure, and its relaxation to start DFT from (105 atoms): 59 s on 4 vCPUs (AMD EPYC).", "r²SCAN+rVV10+SOC single point with band energies (3 atoms, 35 k-points, bands at 5 k-points): 11 s on 4 vCPUs (Intel Xeon).", "r²SCAN+rVV10+SOC single point with band energies (105 atoms, 1 k-point, bands at 2 k-points): 5.3 min on 16 vCPUs (Intel Xeon).", "HSE06 single point with unfolded bands (105 atoms, 1 k-point, bands at 5 k-points): 73 min on 32 vCPUs (Intel Xeon).", "Together these used 43 vCPU-hours.", "Of these, the runs added for a random alloy's supercell (methods run: r²SCAN+rVV10, a learned potential, HSE06, r²SCAN+rVV10+SOC) used 43 vCPU-hours.", "A calculation may also rest on runs that weren't added for it.", "Its runs, timed or not, include those on its pure end members."]}}